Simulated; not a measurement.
{"formula": "SrCaCuS3", "space_group": "Cmcm", "property": "electric field gradients and quadrupole couplings", "method": {"name": "r²SCAN", "program": "dft", "known_error": "In our tests on 74 crystals, none a known magnet or with a U, 83 quadrupole couplings lay typically 10% from the measured ones, but small ones can be far off, and in four salts with nearly degenerate d orbitals Fe's Mössbauer splittings were mostly 1.6 to 3 times too large."}, "notes": ["The gradients are for atoms at rest. Vzz is the tensor's principal value of largest size. A coupling is the size of eQVzz/h, for the isotope's tabulated quadrupole moment Q (Stone, IAEA, INDC(NDS)-0833, 2021). A site's number counts its element's sites in the structure's order.", "The remaining notes are on the crystal's structure and ground state.", "r²SCAN can give a metal moments that are too large, or that the real one lacks, and can choose the wrong order."], "caution": "Some of these results are doubtful; see the notes after them.", "values": {"sites": {"Sr": {"Vzz_1e21_V_per_m2": -3.69, "asymmetry": 0.71, "isotope": "87Sr", "quadrupole_coupling_size_MHz": 27.2, "highest_NQR_line_MHz": 4.34}, "Ca": {"Vzz_1e21_V_per_m2": 0.55, "asymmetry": 0.39, "isotope": "43Ca", "quadrupole_coupling_size_MHz": 0.543, "highest_NQR_line_MHz": 0.115}, "Cu": {"Vzz_1e21_V_per_m2": -6.79, "asymmetry": 0.5, "Vzz_axis": "along a", "isotope": "63Cu", "quadrupole_coupling_size_MHz": 36.1, "highest_NQR_line_MHz": 18.8}, "S1": {"Vzz_1e21_V_per_m2": 5.79, "asymmetry": 0.18, "isotope": "33S", "quadrupole_coupling_size_MHz": 9.72, "highest_NQR_line_MHz": 4.89}, "S2": {"Vzz_1e21_V_per_m2": 10.7, "asymmetry": 0.07, "isotope": "33S", "quadrupole_coupling_size_MHz": 17.9, "highest_NQR_line_MHz": 8.95}}}, "structure": {"cell": {"a": 3.978, "b": 13.066, "c": 10.45}, "sites": [["Sr", "4c", 0, 0.2501, 0.25], ["Ca", "4a", 0, 0, 0], ["Cu", "4c", 0, 0.5232, 0.25], ["S", "4c", 0, 0.9243, 0.25], ["S", "8f", 0, 0.3631, 0.5846]], "relaxed_in": "r²SCAN", "starting_structure": "a calculated one from the Alexandria database"}, "ground_state": {"method": "r²SCAN", "program": "dft", "energy_above_hull_meV_per_atom": 108, "magnetic_order": "antiferromagnetic", "kind_of_order_is_decided_in_this_method": false}, "notes_on_the_results": {"notes": ["By Löwdin's projections, Cu's d orbitals hold 9.59 electrons, and dxy + dx²−y² − (dxz + dyz)/2 − dz² is −0.18, with z along the axis of Vzz. These counts move charge from anions to cations, so they compare only between sites with like neighbours, and to about 0.03 electron. A positive imbalance makes Vzz more positive, but uneven p orbitals, which aren't counted, often outweigh it.", "At Sr, Ca, S1 and S2, a coarser mesh of k-points may change the gradient by up to a quarter, or by 0.04 × 10²¹ V/m² where it is small.", "The gradients are those of the magnetic state, whose order, uneven filling of the orbitals or slight distortion can give a site a gradient or an asymmetry that the structure's symmetry forbids. Where it makes a site's atoms differ, the largest is given. Vzz runs from −0.49 to +0.55 at Ca and from +9.3 to +10.7 at S2. An NQR line leaves out the hyperfine field of that order, which would split it.", "The remaining notes are on the crystal's structure and ground state.", "The magnetic order is undecided, since the lowest states are too close to rank with confidence.", "In its magnetic order, a distortion strains the crystal by up to 0.4% and shifts atoms by up to 0.02 Å, which is averaged out in the structure that is given."]}, "run_times": {"this_property": ["r²SCAN single point with electric field gradients, 2 runs (24 atoms, spin-polarised): 61 s (225 k-points) and 92 s (375 k-points) on 16 vCPUs (AMD EPYC).", "r²SCAN single point (24 atoms, 216 k-points, spin-polarised): 87 s on 16 vCPUs (AMD EPYC).", "Together these used 64 vCPU-minutes."]}}